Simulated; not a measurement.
{"formula": "Zr4TiGa3", "space_group": "Pmm2", "property": "orbital make-up of the electronic states", "method": {"name": "r²SCAN, with Löwdin's projections of the states", "program": "our DFT code", "known_error": "In our tests on 61 crystals, our DFT code and VASP agreed within 0.05 eV on a centre and 1 point on a share nine times in ten, but another choice of orbitals often changes a share by 10 to 60% of itself, and typically moves a centre by 0.1 eV, or by 0.3 for an early metal's d and 0.7 for a metal's p."}, "notes": ["Our DFT code projects the states on free atoms' orbitals, made orthogonal by Löwdin's method, and our own script averages over energy, so counts and shares are approximate.", "A shell's centre is the mean energy of the middle 80% of its filled states, over all its element's atoms, and its marks are the means around their 10% and 90% points. Its count includes its share of the bonds, so a formally empty shell has one too.", "Energies are from the Fermi level, and states are counted down to −17 eV. A shell may have gaps between its marks, so its centre is a mean and needn't be a level. Weight in a distant band can pull a mark far out, and the centre too.", "Densities of states are of both spins, and are converged to about 5%, except beside narrow peaks and in dips. Those at the Fermi level are averaged over about 0.1 eV, so beside a steep edge they take in its tail.", "The rest of the states lies in shells that aren't named, such as most elements' outer s, or in no orbital, as between the atoms. Most metals' empty p shells aren't projected on, so their neighbours' counts and shares take in part of that weight."], "structure": {"cell": {"a": 3.757, "b": 3.973, "c": 10.513}, "sites": [["Zr", "1a", 0, 0, 0], ["Zr", "1b", 0, 0.5, 0.2942], ["Zr", "1c", 0.5, 0, 0.4924], ["Zr", "1d", 0.5, 0.5, 0.7992], ["Ti", "1a", 0, 0, 0.7188], ["Ga", "1b", 0, 0.5, 0.5635], ["Ga", "1c", 0.5, 0, 0.2244], ["Ga", "1d", 0.5, 0.5, 0.0743]], "relaxed_in": "r²SCAN", "starting_structure": "a calculated one from the Alexandria database"}, "values": {"filled_shells": {"Zr 4d": {"electrons_per_atom": 3.0, "centre_eV": -1.27, "lower_mark_eV": -4.2, "upper_mark_eV": -0.2}, "Ti 3d": {"electrons_per_atom": 2.8, "centre_eV": -1.06, "lower_mark_eV": -2.6, "upper_mark_eV": -0.2}, "Ga 4s": {"electrons_per_atom": 1.1, "centre_eV": -6.54, "lower_mark_eV": -8.6, "upper_mark_eV": -3.3}, "Ga 4p": {"electrons_per_atom": 2.4, "centre_eV": -2.19, "lower_mark_eV": -5.5, "upper_mark_eV": -0.6}}, "states_at_the_fermi_level_per_eV_per_atom": 0.82, "mean_states_per_eV_per_atom_in_ranges_from_the_fermi_level": {"−1.5 to 0 eV": 1.1, "−0.3 to 0 eV": 1.12, "0 to 0.3 eV": 0.69, "0 to 1.5 eV": 0.62}, "shares_at_the_fermi_level_percent": {"Zr 4d": 66, "Ti 3d": 16, "Ga 4p": 11, "the rest": 8}, "states_at_the_fermi_level_per_eV_per_atom_of_its_element": {"Zr 4d": 1.07, "Ti 3d": 1.02, "Ga 4s": 0.008, "Ga 4p": 0.23}}, "ground_state": {"method": "r²SCAN", "program": "our DFT code", "energy_above_hull_meV_per_atom": 112, "magnetic_order": "none"}, "notes_on_the_results": {"notes": ["Within 1.5 eV of the Fermi level the density of states, per eV and atom and averaged over about 0.1 eV, is highest (1.36) at −0.35 eV. It stays above half of that from −1.83 to +0.13 eV, which reaches beyond those 1.5 eV. Within 1.5 eV of the Fermi level it is lowest (0.29) at +0.65 eV."]}, "run_times": {"this_property": ["Our DFT code, r²SCAN single point with density of states (8 atoms, 360 k-points, 2,142-point k-mesh for the density of states): 78 s on 16 vCPUs (Intel Xeon)."]}}